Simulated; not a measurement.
{"defect": "a vacancy of O", "place": "2.4 Å into the β-Ga₂O₃ from interface 1, β-Ga₂O₃(010) under amorphous SiO₂", "stack": "amorphous SiO₂ on β-Ga₂O₃(010)", "series": ["the O vacancy in a stack of amorphous SiO₂ on β-Ga₂O₃(010), by its depth at interface 1, β-Ga₂O₃(010) under amorphous SiO₂"], "model": "The clean cell has 280 atoms and is 12.2 × 11.6 Å in the plane. It repeats 12 Å of β-Ga₂O₃ and 13 Å of amorphous SiO₂, with no vacuum. The periodic stack has 12 Å of β-Ga₂O₃(010), at its own lattice, and 13 Å of amorphous SiO₂, with two abrupt interfaces and no hydrogen. The glass was melted and quenched between the crystal's faces, with springs to keep the crystal whole, on the learned potential NEP89, and then annealed on the learned potential PET-MAD, while a restraint kept the layers from polarising along the normal. This one was chosen from 10 that r²SCAN relaxed, by their energies, gaps, built-in fields and odd coordinations. r²SCAN aged it by keeping whichever of 350 local disturbances lowered it, and relaxed its atoms and its period. In r²SCAN the clean stack has filled states on the interfaces' O up to 0.9 eV over the crystal's valence edge, which can take a hole from a defect. It is one model of many possible local structures.", "method": "Plane-wave PAW DFT in our DFT code, with waves that fade out about a cutoff of 510 eV and end at 561, the one k-point (¼, ¼, ¼) and 0.01 eV of Gaussian smearing. The meta-GGA r²SCAN and the screened hybrid HSE06 each relaxed all the atoms, at a fixed lattice. The learned potential PET-MAD, which knows no charge, relaxed 52 starts near this site and proposed 20 forms. Rough neutral single points, and then the relaxed states' orbitals, suggested which charges could be stable with the Fermi level between about -0.3 and 4.4 eV on HSE06's scale below. No charge past ±4 was tried, nor past ±2 in a cell that differs from the clean one only by an O atom or an added H. r²SCAN relaxed the likeliest forms, and some that were built by rule, with the charge +2, +1 or 0. In each charge that it held, it also relaxed any new form among the lowest two that another learned potential found from those forms and 32 or more distortions. That search had two rounds, whose starts and forms are counted together, repeats included. The second had more and other distortions, and handed up to twice as many forms to r²SCAN. HSE06 relaxed the lowest of them and further starts, with the charge +2, +1 or 0. Each charge's lowest state was then solved again, in every functional, with a free spin and a search for lower electronic states. A charge counts only if it stays at the defect. Its periodic images are removed by this study's own solution of Komsa and Pasquarello's model, with a Gaussian charge and a fitted dipole between layers of calculated permittivity, lined up at the far atoms. As a check, HSE06 relaxed each state again in a cell of twice the area, without that search. A layer's band edges are calculated apart, in the same functional on a k-mesh, and lined up by the potential at its inner atoms. They are the bulk material's, and lack a thin layer's confinement, though a monolayer's are those of the lone sheet. A crystal's have r²SCAN's shift from spin–orbit coupling, which nothing else has, and a glass's lie in the tails of its bands. No energy has vibrations or temperature.", "known_errors": "Against 10 measured levels of dangling bonds at Si and SiC under SiO₂, HSE06 was 0.58 eV off on average (28% of the gap). That failed our check, as it did no better between like cases than predicting no change. On Si its +1/0 levels were on average 0.31 eV too low (28%), and its 0/−1 levels 0.13 eV too high (12%). On SiC those of a C adatom over a second-layer C, which may not be the measured centre, were 2.01 eV too high (62%). Against 46 measured levels of main-group defects in bulk crystals, placed in the middle of such stacks' channels, HSE06 gave a value for 43, and was 0.13 eV off on average (7% of the gap). That missed our marks, but beat predicting no change between like cases. Against 24 measured levels of transition metals placed likewise, HSE06 was 0.18 eV off on average (13% of the gap). That passed our check. Against 9 measured levels in insulators, which are less surely assigned, HSE06 gave a value for 7, and was 0.54 eV off on average (8% of the insulator's calculated gap), mostly too low. That missed our marks, but beat predicting no change between like cases. Against 36 measured valence offsets at insulators, HSE06 was 0.73 eV off on average (36% of their size), mostly too low. That missed our marks, but beat predicting no change between like cases. HSE06's isotropic hyperfine couplings were a median of 22% from 9 measured ones. That missed our marks, but beat predicting no change between like cases. This stack's HSE06 barrier for holes from β-Ga₂O₃ into amorphous SiO₂, as a mean over its interfaces, is 0.86 eV (86%) under the median of 3 laboratories' measurements, which span 0.8 eV. A 4×4 k-mesh moved r²SCAN's formation energies of seven defects by up to 0.03 eV (about 1%) in a stack on Si that is 12 Å wide, and a Si vacancy's by 0.18 eV (about 5%) in one of 11 Å. The search for forms had one round unless the method says two, and it can miss a lower one, above all in a glass. After one round, a harder search put some charge over 0.1 eV lower in r²SCAN in 18 of 70 random defects, by 0.55 eV on average (19% of those formation energies) and up to 1.3. After two, a third round did so in 8 of 50 others, by 0.47 eV on average (23% of those formation energies) and up to 1.0. A state with fewer than two unpaired electrons had our DFT code's light search for lower electronic states, and its standard one lowered none of 180 such states. In 139 defects, VASP's r²SCAN levels on the same structures differed by 0.02 eV on average (0.8% of the first layer's HSE06 gap).", "conventions": "Edges, levels and orbitals count from each functional's own valence edge of β-Ga₂O₃, where that layer comes nearest to the defect. A formation energy has the Fermi level there, and exchanges atoms with O₂ molecules. Atoms keep their numbers in the clean stack. The near atoms' places count from the defect's centre, with z across the layers. Each is at its periodic image nearest that, so a bond may cross the cell's edge. An IAO charge is an atom's charge in our DFT code's intrinsic atomic orbitals. A distortion includes any shift of whole layers against each other, which so small a cell can exaggerate.", "the_site_in_the_clean_stack_in_HSE06": {"atoms": [{"atom": "O134", "bonds_angstrom": ["Ga 1.868", "Ga 1.932", "Ga 1.969", "Ga 2.117"], "bond_angles_degrees": [94.5, 94.8, 101.4, 107.5, 122.9, 129.1], "iao_charge": -0.75}], "distances_between_its_neighbours_angstrom": [2.98, 3.0, 3.02, 3.1, 3.43, 3.5]}, "band_edges_eV": {"HSE06": {"β-Ga₂O₃": {"valence": 0.0, "conduction": 4.19}, "amorphous SiO₂": {"valence": -0.5, "conduction": 6.98}}, "HISS": {"β-Ga₂O₃": {"valence": 0.0, "conduction": 5.35}, "amorphous SiO₂": {"valence": -0.51, "conduction": 8.03}}, "TASK": {"β-Ga₂O₃": {"valence": 0.0, "conduction": 4.22}, "amorphous SiO₂": {"valence": -0.57, "conduction": 7.93}}, "r²SCAN": {"β-Ga₂O₃": {"valence": 0.0, "conduction": 3.02}, "amorphous SiO₂": {"valence": -0.5, "conduction": 5.87}}, "G₀W₀ from HSE06, in the bulk crystal, on HSE06's scale, with no like correction to the defect's levels": {"known_error": "G₀W₀'s edges aren't shown to be better than the hybrids'. It has no vertex terms or vibrations, its gap of Si is 1.41 eV, or 26% over the 1.12 measured at room temperature, and a start from r²SCAN made seven crystals' gaps 6 to 15% narrower.", "β-Ga₂O₃": {"valence": -1.09, "conduction": 4.38}}}, "lowest held charges as the Fermi level rises through the gap of β-Ga₂O₃": {"HSE06": ["+2", "0"], "HISS": ["+2", "0"], "TASK": ["+2", "0"], "r²SCAN": ["+2", "0"]}, "charge_transition_levels": [{"charges": "+2/+1", "eV": {"HSE06": 3.7, "HISS": 4.43, "TASK": 2.99, "r²SCAN": 2.75}, "against β-Ga₂O₃": {"in the gap": ["HSE06", "HISS", "TASK", "r²SCAN"]}, "in_HSE06": {"both_charges_can_be_the_lowest": false, "mass_weighted_distortion_angstrom_root_u": 11.7, "note": "The two charges differ in their bonds, so the distortion and any relaxation energy include that rebonding, which may have a barrier.", "from the edges of β-Ga₂O₃, eV": {"over_valence": 3.7, "under_conduction": 0.5}, "from the edges of amorphous SiO₂, eV": {"over_valence": 4.19, "under_conduction": 3.28}, "at the fixed atoms of charge +1": {"vertical_level_eV": 1.53, "relaxation_energy_eV": 2.17}, "eV in a cell of twice the area": 3.67}}, {"charges": "+2/0", "eV": {"HSE06": 3.31, "HISS": 4.04, "TASK": 2.61, "r²SCAN": 2.42}, "against β-Ga₂O₃": {"in the gap": ["HSE06", "HISS", "TASK", "r²SCAN"]}, "in_HSE06": {"both_charges_can_be_the_lowest": true, "note": "The two charges differ in their bonds, so the distortion and any relaxation energy include that rebonding, which may have a barrier.", "from the edges of β-Ga₂O₃, eV": {"over_valence": 3.31, "under_conduction": 0.88}, "from the edges of amorphous SiO₂, eV": {"over_valence": 3.81, "under_conduction": 3.66}, "eV in a cell of twice the area": 3.26}}, {"charges": "+1/0", "eV": {"HSE06": 2.93, "HISS": 3.65, "TASK": 2.23, "r²SCAN": 2.09}, "against β-Ga₂O₃": {"in the gap": ["HSE06", "HISS", "TASK", "r²SCAN"]}, "in_HSE06": {"both_charges_can_be_the_lowest": false, "mass_weighted_distortion_angstrom_root_u": 6.9, "note": "The two charges differ in their bonds, so the distortion and any relaxation energy include that rebonding, which may have a barrier.", "from the edges of β-Ga₂O₃, eV": {"over_valence": 2.93, "under_conduction": 1.26}, "from the edges of amorphous SiO₂, eV": {"over_valence": 3.43, "under_conduction": 4.05}, "at the fixed atoms of charge +1": {"vertical_level_eV": 4.17, "relaxation_energy_eV": 1.24}, "at the fixed atoms of charge 0": {"vertical_level_eV": 1.51, "relaxation_energy_eV": 1.42}, "eV in a cell of twice the area": 2.86}}], "U = E(q+1) + E(q−1) − 2E(q), in eV, by q": {"+1": {"HSE06": -0.77, "HISS": -0.78, "TASK": -0.76, "r²SCAN": -0.66}}, "charge_states": [{"charge": "+2", "formation_energy_eV": {"HSE06": -2.62, "HISS": -3.58, "r²SCAN": -0.63}, "in_HSE06": {"net_spin_moment_mu_B": 0, "atoms": [{"atom": "Ga51", "bonds_angstrom": {"O106": 1.809, "O129": 1.824, "O205": 1.901, "O133": 1.951}, "bond_angles_degrees": [85.1, 102.0, 109.4, 112.6, 120.6, 126.6], "iao_charge": 1.16, "iao_charge_in_the_clean_stack": 1.15}, {"atom": "Ga42", "bonds_angstrom": {"O76": 1.832, "O108": 1.914, "O120": 1.934, "O94": 1.964, "O68": 2.041}, "iao_charge": 1.14, "iao_charge_in_the_clean_stack": 1.13}, {"atom": "Ga52", "bonds_angstrom": {"O126": 1.835, "O222": 1.884, "O111": 1.906, "O137": 2.004, "O94": 2.093}, "iao_charge": 1.12, "iao_charge_in_the_clean_stack": 1.1}, {"atom": "Ga58", "bonds_angstrom": {"O260": 1.794, "O120": 1.896, "O222": 1.905, "O229": 1.963, "O205": 2.151}, "iao_charge": 1.15, "iao_charge_in_the_clean_stack": 1.16}, {"atom": "Ga59", "bonds_angstrom": {"O258": 1.782, "O125": 1.824, "O137": 1.892, "O156": 1.903}, "bond_angles_degrees": [86.0, 96.7, 102.9, 104.5, 127.7, 142.6], "iao_charge": 1.19, "iao_charge_in_the_clean_stack": 1.16}, {"atom": "O126", "bonds_angstrom": {"Ga52": 1.835, "Ga45": 1.843, "Ga61": 2.223}, "bond_angles_degrees": [110.9, 114.0, 134.2], "iao_charge": -0.79, "iao_charge_in_the_clean_stack": -0.78}], "distances_across_the_defect_angstrom": {"Ga42–Ga58": 3.22, "Ga52–Ga58": 3.33, "Ga42–Ga52": 3.44, "Ga51–Ga58": 3.81, "Ga51–Ga52": 4.01, "Ga51–Ga42": 4.06}, "new_bonds_angstrom": {"Ga51–O133": 1.95, "Ga58–O205": 2.15, "Ga61–O126": 2.22}, "broken_bonds_angstrom": {"Ga59–O126": 2.93}, "largest_move_of_a_host_atom_angstrom": {"within 5 Å": 0.96, "beyond": 0.54}, "included_correction_for_periodic_images_eV": 0.41, "near_atoms_angstrom": {"O205": [0.17, 0.91, 1.36], "Ga42": [0.41, -1.35, -1.53], "Ga58": [0.47, -1.19, 1.69], "Ga52": [-2.34, -0.22, 0.2], "O120": [0.78, -2.25, 0.14], "O222": [-1.41, -1.33, 1.4], "Ga51": [0.77, 2.31, 0.21], "O94": [-1.54, -1.44, -1.3], "O108": [2.18, -0.62, -1.42], "O106": [1.44, 1.93, -1.42], "O111": [-2.33, 1.02, -1.25], "O68": [-0.13, 0.11, -2.86], "O229": [2.37, -0.71, 1.68], "Si182": [-1.0, 1.44, 2.48], "O137": [-2.41, 1.14, 1.66], "Ga53": [3.24, -0.41, 0.06], "O129": [-0.74, 3.32, 0.03], "O260": [0.53, -2.19, 3.18], "O76": [0.63, -2.44, -2.99], "O133": [2.37, 3.39, 0.44], "O126": [-4.09, -0.76, 0.36], "Ga59": [-4.19, 1.75, 1.88], "O125": [-4.58, 2.44, 0.24], "Ga45": [-4.99, -0.88, -1.24], "Ga61": [-5.49, -0.97, 2.08], "O258": [-4.34, 2.07, 3.62], "O156": [-5.8, 0.75, 1.69]}}, "change of HSE06's formation energy in a cell of twice the area, eV": 0.05, "higher_forms_without_the_electronic_search": {"r²SCAN": [{"eV_higher": 0.33, "net_spin_moment_mu_B": 0, "new_bonds_angstrom": {"Ga51–O111": 2.03, "Ga58–O205": 2.12}, "broken_bonds_angstrom": {"Ga36–O111": 2.31, "Ga59–O126": 2.91}}]}}, {"charge": "+1", "formation_energy_eV": {"HSE06": 1.08, "HISS": 0.86, "r²SCAN": 2.12}, "in_HSE06": {"net_spin_moment_mu_B": 1, "atoms": [{"atom": "Ga51", "bonds_angstrom": {"O129": 1.854, "O106": 1.861, "O205": 1.961}, "bond_angles_degrees": [99.7, 107.2, 130.3], "iao_charge": 0.89, "iao_charge_in_the_clean_stack": 1.15}, {"atom": "Ga42", "bonds_angstrom": {"O76": 1.859, "O108": 1.921, "O120": 1.947, "O94": 1.975, "O68": 2.104}, "iao_charge": 1.05, "iao_charge_in_the_clean_stack": 1.13}, {"atom": "Ga52", "bonds_angstrom": {"O126": 1.792, "O222": 1.883, "O111": 1.973, "O94": 2.04, "O137": 2.049}, "iao_charge": 1.06, "iao_charge_in_the_clean_stack": 1.1}, {"atom": "Ga58", "bonds_angstrom": {"O260": 1.799, "O120": 1.902, "O222": 1.907, "O229": 1.985, "O205": 2.035}, "iao_charge": 1.13, "iao_charge_in_the_clean_stack": 1.16}, {"atom": "Ga59", "bonds_angstrom": {"O258": 1.795, "O125": 1.828, "O137": 1.876, "O156": 1.882}, "bond_angles_degrees": [87.7, 97.5, 103.4, 103.8, 131.7, 138.0], "iao_charge": 1.19, "iao_charge_in_the_clean_stack": 1.16}, {"atom": "O126", "bonds_angstrom": {"Ga52": 1.792, "Ga45": 1.801}, "bond_angles_degrees": [119.2], "iao_charge": -0.81, "iao_charge_in_the_clean_stack": -0.78}], "distances_across_the_defect_angstrom": {"Ga51–Ga52": 2.99, "Ga51–Ga42": 3.14, "Ga42–Ga58": 3.18, "Ga52–Ga58": 3.27, "Ga42–Ga52": 3.29, "Ga51–Ga58": 3.4}, "new_bonds_angstrom": {"Ga58–O205": 2.04}, "broken_bonds_angstrom": {"Ga59–O126": 2.81}, "largest_move_of_a_host_atom_angstrom": {"within 5 Å": 0.93, "beyond": 0.38}, "hirshfeld_spins": {"Ga51": 0.31, "Ga42": 0.11, "O205": 0.11, "O106": 0.07}, "hyperfine_couplings_MHz": [{"atom": "Ga51", "isotope": "Ga-69", "isotropic": 2563.5, "principal_values": [2501.5, 2504.5, 2684.3]}, {"atom": "Ga42", "isotope": "Ga-69", "isotropic": 315.6, "principal_values": [297.5, 298.5, 350.9]}, {"atom": "O205", "isotope": "O-17", "isotropic": -115.5, "principal_values": [-150.1, -98.5, -98.1]}, {"atom": "O111", "isotope": "O-17", "isotropic": -85.6, "principal_values": [-105.0, -76.3, -75.3]}], "localised_orbitals": [{"eV": 2.09, "spin": "up", "filling": 1.0, "share_on_the_near_atoms": 0.88, "largest_shares": {"Ga51": 0.3, "O205": 0.11, "Ga42": 0.1, "O111": 0.08}}, {"eV": 3.82, "spin": "down", "filling": 0.0, "share_on_the_near_atoms": 0.74, "largest_shares": {"Ga51": 0.23, "Ga42": 0.09, "O205": 0.09, "O111": 0.06}}], "included_correction_for_periodic_images_eV": 0.11, "near_atoms_angstrom": {"Ga51": [0.04, 1.59, -0.17], "O205": [0.17, 0.8, 1.62], "Ga42": [0.41, -1.25, -1.47], "Ga58": [0.45, -1.21, 1.71], "Ga52": [-2.27, -0.28, 0.16], "O120": [0.79, -2.26, 0.15], "O222": [-1.42, -1.41, 1.4], "O94": [-1.55, -1.44, -1.36], "O108": [2.2, -0.55, -1.4], "O111": [-2.23, 1.08, -1.27], "O106": [1.37, 2.06, -1.38], "O68": [-0.11, 0.18, -2.92], "O229": [2.38, -0.77, 1.71], "O137": [-2.38, 1.07, 1.7], "Si182": [-1.03, 1.37, 2.63], "Ga53": [3.23, -0.39, 0.1], "O129": [-0.82, 3.22, 0.0], "O76": [0.64, -2.36, -2.94], "O260": [0.51, -2.19, 3.21], "O126": [-4.0, -0.73, 0.26], "Ga59": [-4.18, 1.58, 1.85], "O125": [-4.54, 2.37, 0.24], "Ga45": [-4.97, -0.85, -1.25], "O258": [-4.35, 1.97, 3.6], "O156": [-5.78, 0.61, 1.65]}}, "change of HSE06's formation energy in a cell of twice the area, eV": 0.02}, {"charge": "0", "formation_energy_eV": {"HSE06": 4.01, "HISS": 4.5, "r²SCAN": 4.21}, "in_HSE06": {"net_spin_moment_mu_B": 0, "atoms": [{"atom": "Ga51", "bonds_angstrom": {"O106": 1.919, "O129": 1.938, "O205": 2.122, "Ga52": 2.687, "Ga42": 2.806}, "iao_charge": 0.71, "iao_charge_in_the_clean_stack": 1.15}, {"atom": "Ga42", "bonds_angstrom": {"O76": 1.916, "O108": 1.942, "O120": 1.972, "O94": 2.01, "O68": 2.146, "Ga51": 2.806}, "iao_charge": 0.96, "iao_charge_in_the_clean_stack": 1.13}, {"atom": "Ga52", "bonds_angstrom": {"O126": 1.845, "O222": 1.909, "O94": 1.988, "O111": 2.017, "O137": 2.041, "Ga51": 2.687}, "iao_charge": 0.99, "iao_charge_in_the_clean_stack": 1.1}, {"atom": "Ga58", "bonds_angstrom": {"O260": 1.811, "O222": 1.904, "O120": 1.913, "O205": 1.978, "O229": 1.996}, "iao_charge": 1.13, "iao_charge_in_the_clean_stack": 1.16}], "distances_across_the_defect_angstrom": {"Ga51–Ga52": 2.69, "Ga51–Ga42": 2.81, "Ga42–Ga52": 2.98, "Ga42–Ga58": 3.12, "Ga52–Ga58": 3.17, "Ga51–Ga58": 3.25}, "new_bonds_angstrom": {"Ga42–Ga51": 2.81, "Ga51–Ga52": 2.69, "Ga58–O205": 1.98}, "largest_move_of_a_host_atom_angstrom": {"within 5 Å": 0.87, "beyond": 0.41}, "localised_orbitals": [{"eV": 2.03, "spin": "both", "filling": 1.0, "share_on_the_near_atoms": 0.89, "largest_shares": {"Ga51": 0.27, "Ga42": 0.11, "O205": 0.1, "O111": 0.07}}], "included_correction_for_periodic_images_eV": 0.0, "near_atoms_angstrom": {"Ga51": [0.08, 1.41, -0.18], "Ga42": [0.4, -1.1, -1.39], "O205": [0.32, 0.78, 1.83], "Ga52": [-2.05, -0.21, 0.07], "Ga58": [0.46, -1.19, 1.73], "O120": [0.81, -2.24, 0.17], "O222": [-1.4, -1.42, 1.4], "O94": [-1.58, -1.43, -1.43], "O108": [2.26, -0.54, -1.4], "O106": [1.4, 2.09, -1.39], "O111": [-2.29, 1.14, -1.41], "O137": [-2.23, 1.1, 1.62], "O68": [-0.12, 0.24, -2.98], "O229": [2.43, -0.82, 1.73], "Si182": [-0.97, 1.34, 2.69], "O129": [-0.75, 3.15, 0.01], "Ga53": [3.25, -0.39, 0.13], "O76": [0.65, -2.28, -2.88], "O126": [-3.86, -0.49, 0.28], "O260": [0.5, -2.2, 3.23]}}, "change of HSE06's formation energy in a cell of twice the area, eV": -0.05, "higher_forms_without_the_electronic_search": {"r²SCAN": [{"eV_higher": 0.03, "net_spin_moment_mu_B": 0, "new_bonds_angstrom": {"Ga42–Ga51": 2.8, "Ga51–Ga52": 2.69, "Ga58–O205": 1.98}}]}}], "to_add_to_HSE06's_formation_energies_eV": {"with O from β-Ga₂O₃ that is in equilibrium with the element Ga": -3.27}, "agreement_of_the_functionals": {"formation_energies_of_one_sign": "3 of 3"}, "run_times": ["r²SCAN relaxation in our DFT code, 18 runs (279 to 280 atoms): 73 to 947 s each on 16 vCPUs (AMD EPYC, Intel Xeon, Intel Xeon 6975P-C).", "search of the defect's forms with the learned potential PET-MAD, 2 runs (279 atoms): 236 to 343 s each on 16 vCPUs (AMD EPYC).", "r²SCAN single point with a search for lower states in our DFT code, 4 runs (279 to 280 atoms): 136 to 452 s each on 16 vCPUs (AMD EPYC, Intel Xeon).", "r²SCAN rough single points on the proposed forms in our DFT code, 4 runs (279 atoms): 110 to 185 s each on 16 vCPUs (AMD EPYC 9755, Intel Xeon, Intel Xeon 6975P-C).", "relaxations with a learned potential, and not DFT, 6 runs (279 atoms): 9 to 15 s each on one shared H100.", "HSE06 relaxation in our DFT code, 3 runs (279 to 280 atoms): 521 to 1,427 s each on 16 vCPUs (AMD EPYC, Intel Xeon 6975P-C).", "HSE06 single point with a search for lower states in our DFT code, 7 runs (279 to 280 atoms): 921 to 2,738 s each on 32 vCPUs (AMD EPYC, Intel Xeon).", "HSE06 relaxation in our DFT code (279 atoms): 892 s on 32 vCPUs (AMD EPYC).", "HISS single point with a search for lower states in our DFT code, 4 runs (279 to 280 atoms): 731 to 2,509 s each on 32 vCPUs (AMD EPYC, Intel Xeon).", "TASK single point with a search for lower states in our DFT code, 4 runs (279 to 280 atoms): 152 to 503 s each on 16 vCPUs (AMD EPYC, Intel Xeon, Intel Xeon 6975P-C, Intel Xeon Platinum 8488C).", "HSE06 relaxation in our DFT code, 4 runs (559 to 560 atoms): 33 to 92 s each on one H100."]}